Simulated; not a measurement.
{"material": "amorphous SiO₂/largely crystalline HfO₂ with an oxide layer of 75% Ga and 25% Sn", "family": "dipole layers between amorphous silica and largely crystalline hafnia", "design": {"dopant": "Ga", "codopant": "Sn", "share": 25}, "added_cations_1e14_per_cm2": {"Ga": 5.44, "Sn": 1.81}, "method": "Learned potentials made this structure. NEP89 quenched the two films, and PET-MAD relaxed them, and then, with every mass set to 25 u, melted the middle of the stack at 5000 K, held it at 3200 K for 4.5 ps, cooled it to 1400 K in 9 ps and then to 100 K, and relaxed it. r²SCAN at 500 eV (PAW, Γ point, dipole correction) then relaxed it for up to 12 steps, towards 0.12 eV/Å. Atoms tagged 0 stayed where the potentials put them, and those tagged 2 moved as one body. The undoped stacks' and crystalline oxides' values were calculated beforehand in the DFT code, with the same PAW files. A threshold shift is the vacuum step of a blank, which is the same stack with a layer of HfO₂, less this stack's.", "check_against_measurements": "This method missed its check: for six elements, differences between mean shifts were 0.32 V off, where 0.25 was allowed and predicting no change gives 0.44. That supports a large change's direction, and not its size. The other quantities are unchecked. No measured shift was compared for Ga. No measured shift was compared for Sn.", "limits": "There is no silicon channel, gate metal or fixed charge, and the layer was put at the interface by hand. The potentials have no explicit long-range electrostatics. PET-MAD's energies favour large dipoles more than r²SCAN's do, so it probably exaggerates differences between layers. The slab's free faces can set its gap. The melt's height is fixed by an assumed volume for each oxide, which the added thickness mostly repeats.", "note": "This is one small glass. Its step scatters from glass to glass by 0.6 to 1.2 V, depending on the layer, so only the mean of many is a prediction. A state's shares are as the DFT code divides it among the atoms, and another division would give other shares.", "zero_of_the_shifts": "The blank only adds HfO₂ to HfO₂, which should shift nothing, yet its vacuum step lies 0.26 ± 0.05 V from that of the stack with no layer, for an unknown cause. So the zero of these shifts is unsure by about that much, and those from the blank were mostly more negative than the measured ones.", "threshold_shift_of_all_cells_V": {"mean": 0.078, "standard_error": 0.067, "cells": 119, "mean_from_the_stack_with_no_layer": 0.344}, "r2SCAN": {"vacuum_step_hafnia_less_silica_eV": -2.309, "slab_gap_eV": 3.484, "highest_filled_state_shares": {"Si": 0.01, "O": 0.94, "Hf": 0.0, "Sn": 0.0, "Ga": 0.05}, "lowest_empty_state_shares": {"Si": 0.03, "O": 0.57, "Hf": 0.05, "Sn": 0.28, "Ga": 0.07}, "threshold_shift_V": 0.217, "largest_force_left_eV_per_angstrom": 0.076, "dopants": {"Ga": {"effective_coordination_number": 3.79, "oxygen_bond_angstrom": 1.848, "share_of_its_oxygens_on_Si": 0.5, "share_of_its_oxygens_on_Hf": 0.4}, "Sn": {"effective_coordination_number": 4.8, "oxygen_bond_angstrom": 2.009, "share_of_its_oxygens_on_Si": 0.4, "share_of_its_oxygens_on_Hf": 0.5}}, "Si_O_Si_bridges": 40, "oxygens_on_one_Si": 16, "O_O_bonds": 0}, "structure_from_the_learned_potentials": {"cell_angstrom": [10.5, 10.5, 29.0], "elements": "Si O Si Si Si O O O O Si O O Si O O O O O Si O O Si O O Si Si O Si O Si O O O O Si O O Si O Si O O O Si Si O Si Si Si O Si O O O Si O O O O O O O O Si O O O O O Si O O O Hf Hf Hf Hf Hf Hf O Hf O Hf O O O O O Hf Hf O O O O Hf O O O Hf O O O O O Hf O O O O Hf Hf Hf Hf O O O O O O O O Hf O Hf O O O Hf O O O O Hf O O O O Hf O Hf O O Hf O Sn O O O Ga Ga Ga Ga O O O Sn Ga O O O O Ga O O O", "tags": "111101100011101111100011001001100010010001111001001111000110010000110111121221211111212122211222211112121211212212112211112112211122112222221222111111111111111111111", "positions_angstrom": [[9.314, 8.134, 12.232], [9.978, 9.658, 12.6], [5.871, 6.388, 11.264], [2.719, 7.954, 9.461], [8.864, 7.868, 6.527], [10.426, 1.98, 12.082], [2.22, 7.653, 10.977], [5.533, 2.681, 6.864], [7.373, 4.471, 6.224], [2.384, 2.802, 9.08], [2.866, 8.641, 13.333], [9.229, 3.71, 10.498], [1.527, 2.35, 18.893], [10.433, 10.126, 8.755], [5.262, 0.534, 10.855], [8.712, 1.046, 9.981], [9.09, 8.15, 10.611], [3.193, 1.618, 9.842], [8.003, 7.416, 9.607], [9.747, 3.645, 5.576], [7.304, 3.575, 8.669], [9.928, 2.061, 5.956], [4.663, 7.153, 12.047], [10.238, 6.882, 12.758], [4.35, 5.27, 8.984], [6.373, 3.944, 7.375], [3.438, 9.418, 9.564], [0.784, 9.171, 7.743], [3.167, 4.187, 8.865], [0.822, 5.699, 13.203], [1.339, 10.207, 14.624], [6.188, 0.344, 5.846], [8.029, 0.079, 7.691], [1.421, 7.861, 8.429], [0.123, 3.315, 11.221], [2.064, 2.247, 7.617], [4.922, 0.519, 8.198], [5.774, 0.798, 12.379], [10.311, 8.581, 6.606], [8.949, 4.845, 6.357], [3.718, 6.763, 9.064], [9.183, 3.916, 13.887], [7.896, 8.075, 12.993], [8.578, 4.42, 9.227], [4.207, 0.369, 9.637], [1.906, 10.106, 7.06], [2.13, 1.106, 6.483], [10.271, 10.105, 14.274], [5.07, 1.144, 6.698], [5.334, 5.141, 7.716], [2.519, 9.115, 14.833], [3.833, 9.719, 15.485], [5.38, 2.248, 12.99], [8.179, 5.844, 9.819], [7.746, 10.481, 6.085], [3.649, 1.097, 5.9], [9.071, 6.394, 5.852], [5.223, 5.185, 10.359], [5.36, 10.036, 13.298], [9.815, 1.931, 7.585], [0.899, 1.515, 5.485], [6.311, 4.432, 14.984], [9.45, 4.824, 7.914], [9.256, 0.728, 8.524], [8.181, 7.773, 8.012], [7.981, 8.925, 5.646], [2.431, 6.176, 13.08], [0.991, 2.52, 15.672], [8.751, 1.072, 5.368], [3.11, 7.448, 12.311], [6.524, 7.568, 10.298], [1.103, 3.118, 9.958], [8.232, 9.131, 18.958], [6.934, 9.144, 23.203], [8.575, 8.245, 16.521], [8.684, 6.559, 22.104], [5.181, 1.308, 22.101], [3.37, 4.998, 19.252], [5.181, 6.557, 22.105], [8.698, 6.632, 20.092], [6.584, 4.305, 19.612], [3.428, 4.101, 14.876], [5.028, 9.31, 16.944], [6.859, 2.456, 18.763], [1.68, 10.438, 23.572], [6.187, 0.382, 17.571], [10.436, 5.151, 21.624], [5.048, 4.404, 17.651], [10.433, 9.146, 23.203], [1.681, 6.558, 22.108], [10.429, 10.4, 21.619], [4.688, 3.528, 19.818], [1.731, 6.385, 19.867], [3.43, 10.395, 21.617], [10.432, 3.894, 23.205], [6.933, 2.421, 21.813], [1.68, 2.744, 23.629], [1.522, 9.122, 19.528], [6.91, 7.467, 19.365], [1.929, 1.174, 19.953], [8.739, 1.04, 19.877], [8.683, 7.995, 23.63], [3.75, 0.344, 17.917], [5.181, 10.436, 23.574], [6.061, 5.78, 16.563], [10.433, 7.676, 21.813], [1.336, 3.858, 19.492], [8.848, 3.934, 19.512], [8.68, 10.437, 23.578], [4.884, 2.11, 18.065], [8.683, 1.308, 22.103], [3.432, 9.144, 23.202], [1.532, 7.674, 17.98], [1.682, 7.998, 23.632], [5.045, 1.001, 19.996], [7.206, 5.668, 18.312], [6.934, 10.394, 21.618], [3.431, 7.67, 21.816], [0.865, 5.458, 14.799], [1.968, 7.873, 15.801], [5.231, 6.204, 19.943], [6.88, 0.216, 19.441], [10.432, 2.428, 21.81], [10.297, 10.19, 19.246], [2.573, 5.786, 17.501], [6.933, 7.671, 21.814], [8.679, 5.186, 23.575], [10.264, 5.383, 19.48], [7.446, 0.53, 12.518], [2.787, 2.76, 17.897], [5.182, 2.744, 23.628], [3.428, 5.143, 21.622], [3.518, 9.853, 19.575], [9.442, 0.933, 14.481], [6.93, 5.145, 21.62], [3.431, 2.421, 21.814], [5.18, 5.185, 23.577], [3.431, 3.892, 23.205], [8.684, 2.745, 23.631], [1.679, 1.31, 22.1], [0.156, 1.617, 18.331], [5.182, 7.995, 23.628], [6.932, 3.892, 23.203], [1.682, 5.187, 23.584], [2.74, 5.929, 15.458], [5.566, 9.047, 19.599], [10.335, 6.515, 17.864], [0.713, 4.521, 12.123], [6.991, 9.451, 13.796], [9.08, 0.844, 11.731], [5.066, 3.139, 14.531], [8.838, 2.514, 18.334], [6.466, 7.773, 17.403], [9.662, 8.799, 15.013], [8.663, 2.888, 16.614], [7.843, 5.28, 13.96], [2.686, 2.701, 15.921], [10.374, 9.11, 17.573], [3.554, 8.337, 18.122], [4.49, 2.092, 15.974], [6.847, 5.646, 12.324], [9.758, 2.653, 15.181], [4.571, 6.745, 15.688], [7.92, 6.479, 15.591], [7.088, 9.3, 15.608]]}, "structure_after_r2SCAN": {"cell_angstrom": [10.5, 10.5, 29.0], "elements": "Si O Si Si Si O O O O Si O O Si O O O O O Si O O Si O O Si Si O Si O Si O O O O Si O O Si O Si O O O Si Si O Si Si Si O Si O O O Si O O O O O O O O Si O O O O O Si O O O Hf Hf Hf Hf Hf Hf O Hf O Hf O O O O O Hf Hf O O O O Hf O O O Hf O O O O O Hf O O O O Hf Hf Hf Hf O O O O O O O O Hf O Hf O O O Hf O O O O Hf O O O O Hf O Hf O O Hf O Sn O O O Ga Ga Ga Ga O O O Sn Ga O O O O Ga O O O", "tags": "111101100011101111100011001001100010010001111001001111000110010000110111121221211111212122211222211112121211212212112211112112211122112222221222111111111111111111111", "positions_angstrom": [[9.139, 8.199, 12.161], [9.847, 9.691, 12.553], [5.776, 6.42, 11.245], [2.706, 7.942, 9.438], [8.864, 7.868, 6.527], [10.373, 1.993, 12.1], [2.141, 7.605, 10.916], [5.533, 2.681, 6.864], [7.373, 4.471, 6.224], [2.384, 2.802, 9.08], [2.666, 8.728, 13.194], [9.203, 3.697, 10.469], [1.098, 2.368, 18.638], [10.433, 10.126, 8.755], [5.248, 0.479, 10.8], [8.701, 1.064, 9.969], [8.961, 8.224, 10.549], [3.178, 1.607, 9.84], [7.92, 7.418, 9.577], [9.747, 3.645, 5.576], [7.304, 3.575, 8.669], [9.928, 2.061, 5.956], [4.548, 7.16, 12.041], [10.068, 6.929, 12.626], [4.35, 5.27, 8.984], [6.373, 3.944, 7.375], [3.405, 9.408, 9.56], [0.784, 9.171, 7.743], [3.167, 4.187, 8.865], [0.629, 5.766, 13.089], [1.12, 10.25, 14.572], [6.188, 0.344, 5.846], [8.029, 0.079, 7.691], [1.421, 7.861, 8.429], [0.086, 3.302, 11.196], [2.064, 2.247, 7.617], [4.922, 0.519, 8.198], [5.671, 0.85, 12.314], [10.311, 8.581, 6.606], [8.949, 4.845, 6.357], [3.718, 6.763, 9.064], [8.906, 3.759, 13.68], [7.716, 8.21, 12.894], [8.563, 4.439, 9.219], [4.174, 0.353, 9.609], [1.906, 10.106, 7.06], [2.13, 1.106, 6.483], [10.06, 10.056, 14.231], [5.07, 1.144, 6.698], [5.334, 5.141, 7.716], [2.287, 9.138, 14.705], [3.613, 9.712, 15.347], [5.165, 2.304, 12.822], [8.15, 5.856, 9.821], [7.746, 10.481, 6.085], [3.649, 1.097, 5.9], [9.071, 6.394, 5.852], [5.174, 5.17, 10.379], [5.251, 10.14, 13.293], [9.815, 1.931, 7.585], [0.899, 1.515, 5.485], [5.999, 4.395, 14.842], [9.45, 4.824, 7.914], [9.256, 0.728, 8.524], [8.181, 7.773, 8.012], [7.981, 8.925, 5.646], [2.253, 6.256, 13.084], [0.659, 2.529, 15.577], [8.751, 1.072, 5.368], [2.993, 7.475, 12.268], [6.42, 7.554, 10.229], [1.096, 3.088, 9.965], [7.867, 9.116, 18.734], [6.506, 9.144, 22.975], [8.394, 8.153, 16.429], [8.256, 6.56, 21.876], [4.753, 1.308, 21.873], [3.015, 4.998, 19.039], [4.753, 6.558, 21.877], [8.304, 6.633, 19.878], [6.183, 4.265, 19.438], [3.104, 4.104, 14.687], [4.748, 9.245, 16.805], [6.466, 2.452, 18.536], [1.252, 10.439, 23.344], [5.806, 0.396, 17.362], [10.008, 5.152, 21.396], [4.617, 4.437, 17.479], [10.005, 9.147, 22.975], [1.253, 6.558, 21.88], [10.001, 10.401, 21.391], [4.29, 3.505, 19.628], [1.283, 6.389, 19.644], [3.002, 10.396, 21.389], [10.005, 3.895, 22.977], [6.505, 2.421, 21.585], [1.252, 2.745, 23.401], [1.161, 9.114, 19.381], [6.53, 7.442, 19.159], [1.442, 1.175, 19.717], [8.345, 1.054, 19.667], [8.256, 7.996, 23.402], [3.358, 0.323, 17.721], [4.753, 10.437, 23.346], [5.732, 5.749, 16.388], [10.005, 7.677, 21.585], [0.883, 3.868, 19.226], [8.443, 3.928, 19.334], [8.252, 10.438, 23.35], [4.487, 2.084, 17.851], [8.255, 1.309, 21.875], [3.005, 9.144, 22.974], [1.174, 7.704, 17.81], [1.254, 7.998, 23.404], [4.66, 0.979, 19.783], [6.825, 5.614, 18.154], [6.506, 10.394, 21.39], [3.003, 7.671, 21.588], [0.564, 5.488, 14.673], [1.695, 7.896, 15.638], [4.805, 6.207, 19.725], [6.512, 0.201, 19.212], [10.004, 2.429, 21.582], [9.98, 10.25, 19.072], [2.161, 5.784, 17.325], [6.505, 7.671, 21.586], [8.251, 5.187, 23.347], [9.852, 5.397, 19.23], [7.334, 0.655, 12.488], [2.411, 2.747, 17.71], [4.754, 2.745, 23.4], [3.0, 5.144, 21.394], [3.142, 9.838, 19.364], [9.151, 0.827, 14.483], [6.502, 5.145, 21.392], [3.003, 2.422, 21.586], [4.752, 5.186, 23.349], [3.003, 3.893, 22.977], [8.256, 2.746, 23.403], [1.251, 1.31, 21.872], [-0.267, 1.63, 18.076], [4.754, 7.996, 23.4], [6.504, 3.893, 22.975], [1.254, 5.188, 23.356], [2.443, 5.938, 15.314], [5.195, 9.045, 19.316], [9.858, 6.612, 17.634], [0.633, 4.56, 12.05], [6.888, 9.566, 13.783], [8.99, 0.9, 11.723], [4.739, 3.138, 14.35], [8.432, 2.533, 18.122], [6.121, 7.691, 17.219], [9.491, 8.703, 14.917], [8.326, 2.992, 16.415], [7.634, 5.147, 13.921], [2.356, 2.71, 15.717], [10.094, 9.171, 17.415], [3.174, 8.305, 17.957], [4.143, 2.088, 15.779], [6.782, 5.736, 12.298], [9.45, 2.589, 15.039], [4.259, 6.759, 15.545], [7.639, 6.406, 15.475], [6.921, 9.275, 15.575]]}, "run_times": ["melt and quench of 2 cells with the learned potential PET-MAD, 64 runs (165 atoms): 4,170 to 7,216 s each on 4 vCPUs (AMD EPYC).", "r²SCAN relaxation, 128 runs (165 atoms): 129 to 1,462 s each on 16 vCPUs (AMD EPYC, Intel Xeon).", "HSE06 single point, 4 runs (165 atoms): 573 to 1,313 s each on 16 vCPUs (AMD EPYC, Intel Xeon)."]}